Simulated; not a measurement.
{"formula": "Sc6NiBi2", "space_group": "P-62m", "property": "magnetic ground state among collinear orders", "method": {"name": "r²SCAN", "program": "dft", "known_error": "On metals with no moment on V to Ni or in an f shell in our tests, it told rightly whether a magnet has a net moment or is an antiferromagnet in 4 of 7, gave moments to 7 of 18 that have no magnetic order, and made weak magnets' moments several times too large. Its competing phases and elements may have used any of our builds. Put on one zero, their energies agreed within 0.13 meV per atom in nine of ten, but about one magnetic run in fifty ended in another state."}, "notes": ["The moments are spins alone, and a site's is that within a sphere whose radius is about 0.4 of its atom's shortest bond.", "A label such as Sc1 counts that element's sites, in the structure's order.", "The values with spin–orbit coupling rest on a further run, with no atom moved and the spins started along c. All the others leave it out.", "The polarisation is averaged over about 0.1 eV.", "Moments that are too large can reverse the polarisation's sign, as they do in iron.", "In our tests r²SCAN made most magnetic metals' net moments too large, a few by over half. A weak moment can be several times too large, and even a large one may not be real."], "caution": "Some of these results are doubtful; see the notes after them.", "structure": {"cell": {"a": 7.802, "c": 3.904}, "sites": [["Sc", "3f", 0.3909, 0, 0], ["Sc", "3g", 0.7684, 0, 0.5], ["Ni", "1a", 0, 0, 0], ["Bi", "2d", "1/3", "2/3", 0.5]], "relaxed_in": "r²SCAN", "starting_structure": "a calculated one from the Open Quantum Materials Database"}, "values": {"magnetic_order": "ferromagnetic", "kind_of_order_is_decided_in_this_method": true, "net_moment_μB_per_formula_unit": 4.25, "magnetisation_T": 0.24, "site_moments_μB": {"Sc1": 0.43, "Sc2": 0.29, "Ni": 0.29, "Bi": -0.03}, "spin_polarisation_at_fermi_level_percent": 36, "with_spin_orbit": {"sizes_of_spin_moments_μB": {"Sc": {"from": 0.29, "to": 0.44}, "Ni": 0.3}, "net_spin_moment_μB_per_formula_unit": 4.32}, "without_it_on_the_same_k_points": {"sizes_of_spin_moments_μB": {"Sc": {"from": 0.29, "to": 0.43}, "Ni": 0.29}, "net_spin_moment_μB_per_formula_unit": 4.29}, "list_of_orders": [{"order": "parallel spins", "energy_meV_per_magnetic_atom": 0}, {"order": "spins opposed in none of the Sc2–Sc2 pairs at 3.90 Å and 2/3 at 5.33 Å (0.3 μB on only 2/3 of the Sc)", "energy_meV_per_magnetic_atom": 9.9}, {"order": "spins opposed in all of the Sc2–Sc2 pairs at 3.90 Å and none at 5.33 Å (0.2 μB on only half of the Sc and no moment on Ni)", "energy_meV_per_magnetic_atom": 25}, {"order": "no moments", "energy_meV_per_magnetic_atom": 32}]}, "ground_state": {"method": "r²SCAN", "program": "dft", "energy_above_hull_meV_per_atom": 9}, "notes_on_the_results": {"notes": ["By their coarse meshes of k-points, the list's energies can be several meV off.", "This is the lowest state found from 11 collinear starts. The list's distances and energies, per Sc or Ni atom, are from rougher runs with fewer k-points, on the structure relaxed from parallel spins. With the two compared states relaxed and with the full k-points, the best other state lies 8.8 meV per Sc or Ni atom higher."]}}